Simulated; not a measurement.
{"formula": "Li2MgZnAs2", "space_group": "P-4m2", "property": "refractive index and optical absorption", "method": {"name": "r²SCAN by independent particles, moved to HSE06's gap, without excitons, local fields, phonons or spin–orbit coupling", "program": "dft", "known_error": "In our tests on 54 crystals with direct gaps over 1.2 eV, it missed the refractive index measured below the gap by 3% on average, while Abbe numbers were about a quarter too high, and absorption near the edge was often only half the measured."}, "notes": ["The onsets share the error of HSE06's gap. In our tests on 150 semiconductors to which it gave 1 to 4 eV, HSE06 missed the measured gap by 0.3 eV on average, and was up to about 1 eV too narrow in ionic ones.", "The remaining notes are on the crystal's structure and ground state.", "The gap in r²SCAN is typically 20 to 30% too narrow, by our tests."], "caution": "Some of these results are doubtful; see the notes after them.", "values": {"refractive_index_at_long_wavelengths": 2.89, "electronic_permittivity": 8.33, "refractive_index_at_589_nm": 3.31, "refractive_index_at_589_nm_by_polarisation": {"across c": 3.31, "along c": 3.3}, "birefringence_at_long_wavelengths": 0.011, "birefringence_at_589_nm": 0.018, "abbe_number": null, "onset_of_direct_absorption_at_1_per_μm_eV": 1.83, "onset_above_band_gap_eV": 0.03, "onset_of_direct_absorption_at_10_per_μm_eV": 2.81, "direct_absorption_at_589_nm_per_μm": 3.6, "efficiency_of_an_ideal_solar_cell_0.5_μm_thick_by_direct_absorption_percent": 25.4}, "structure": {"cell": {"a": 4.269, "c": 6.041}, "sites": [["Li", "1a", 0, 0, 0], ["Li", "1c", 0.5, 0.5, 0.5], ["Mg", "1b", 0.5, 0.5, 0], ["Zn", "1d", 0, 0, 0.5], ["As", "2g", 0, 0.5, 0.2587]], "relaxed_in": "r²SCAN", "starting_structure": "a calculated one, made by putting other elements into a structure from the Materials Project or the Crystallography Open Database and relaxing it with the learned potential PET-OMat"}, "ground_state": {"method": "r²SCAN", "program": "dft", "energy_above_hull_meV_per_atom": 17, "magnetic_order": "none"}, "notes_on_the_results": {"notes": ["Every transition is moved up by 0.21 eV, which makes the least direct gap 1.80 eV, as in HSE06. That is also its band gap.", "The transition across r²SCAN's least direct gap, at Γ, is allowed: its Kane energy 2|p|²/m is 5.55 eV, as a mean over polarisations (5.6 across c and 5.5 along c). Several states lie at each end, and the Kane energy is summed over those at one end.", "The polarisations' onsets lie close together: their spread, from where one reaches 1 per μm to where all do, is 0.01 eV.", "Up to 9 eV, the mean ε₂, smoothed by 0.1 eV, has a peak of 19 at 4.5 eV.", "Light of 589 nm lies above the direct gap, so the index there is the real part of a complex one, which we haven't tested and which can change fast with the wavelength. The mean index rises by 0.1721 from 656 to 486 nm, for an Abbe number of 13.4, which doesn't count, since the crystal absorbs at or near those wavelengths.", "Sunlight (AM1.5G) offers 19.7 mA/cm² above the band gap of 1.80 eV, of which a film 500 nm thick on a mirror, with no reflection at its front, absorbs 18.4. With only the radiative loss of a perfect absorber with that gap, a film's efficiency would be 25.4%.", "Spin–orbit coupling, which is left out, narrows the band gap by 0.08 eV, and may move the onsets by as much."]}, "run_times": {"this_property": ["HSE06 single point with band energies (6 atoms, 108 k-points, bands at 1 k-point): 14 s on 16 vCPUs (Intel Xeon).", "r²SCAN single point with independent-particle optics (6 atoms, 150 k-points, 75-point k-mesh for the optics, 52 bands, k·p interpolation between the k-points): 26 s on 4 vCPUs (Intel Xeon).", "r²SCAN single point with independent-particle optics (6 atoms, 150 k-points, 1 k-point for the optics, 11 empty bands): 12 s on 4 vCPUs (Intel Xeon).", "Together these used 6.3 vCPU-minutes."]}}